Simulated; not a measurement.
{"formula": "CsVOF3", "space_group": "Pbam", "property": "altermagnetism and spin splitting", "method": {"name": "r²SCAN+U (U = 1 eV on V)", "program": "dft", "known_error": "Its classing of a given order agreed with a second analysis for all 137 antiferromagnets in our tests, so it is as sure as the calculated order and structure."}, "notes": ["The remaining notes are on the crystal's structure and ground state.", "In our tests on five chlorides and bromides, the gap in r²SCAN with a U was up to 1.5 eV too narrow. We have tested no fluoride, whose gap may be several eV too narrow.", "r²SCAN+U can choose the wrong magnetic order, or give one to a crystal that really has none.", "A U can give moments to a compound with one d electron that really has none, as it does the metal SrVO₃, and VO₂, whose ions really pair."], "structure": {"cell": {"a": 9.118, "b": 11.584, "c": 3.909}, "sites": [["Cs", "4g", 0.007, 0.1981, 0], ["V", "4h", 0.1777, 0.5317, 0.5], ["O", "4h", 0.165, 0.9703, 0.5], ["F", "4g", 0.1517, 0.5455, 0], ["F", "4h", 0.0451, 0.3999, 0.5], ["F", "4h", 0.2245, 0.6898, 0.5]], "relaxed_in": "r²SCAN+U (U = 1 eV on V)", "starting_structure": "a measured one from the Crystallography Open Database"}, "values": {"is_altermagnet": false, "largest_spin_moment_within_a_sphere_μB": 0.73, "best_other_order_less_best_altermagnet_meV_per_magnetic_atom": -7.4}, "ground_state": {"method": "r²SCAN+U", "program": "dft", "energy_above_hull_meV_per_atom": 0, "magnetic_order": "antiferromagnetic"}, "notes_on_the_results": {"notes": ["In the calculated order, spins are parallel out to 3.32 Å, and opposed in all of the V–V pairs at 3.91 Å and in all at 5.13 Å. The real crystal's pattern can be another.", "It isn't an altermagnet, since a translation takes one spin's atoms to the other's, which makes the two spins' bands the same at every k-point. Of the orders that were searched, the best altermagnet lies 7.4 meV per V higher. That compares the best order of each sort on the structure and k-points of the search's rougher runs, and so leaves out what each gains by relaxing."]}}